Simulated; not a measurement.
{"formula": "CaZn2Si2", "space_group": "I4/mmm", "property": "surface energy and work function", "of": {"face": "(1 0 1)", "terminations": ["Ca, with Zn at 0.97 Å beneath it as cut", "Zn, with Si at 0.52 Å beneath it as cut"]}, "method": {"name": "r²SCAN on a slab", "program": "dft", "known_error": "In our r²SCAN tests, work functions were 0.2 eV too low on average and up to 0.7 (37 faces of 16 crystals), and five elements' mean surface energies within 21% of measurement; compounds' are untested."}, "notes": ["The surface stress is rough: in our test on one face of a metal, it went from 0.8 to 1.9 N/m with the mesh and the thickness.", "The cut breaks 17.4 Ca–Si (3.19 Å), 17.4 Ca–Zn (3.29 Å), 8.7 Zn–Si (2.50 Å) and 8.7 Zn–Zn (2.97 Å) bonds per nm², for the two new faces together.", "The slab's two sides differ, so its energy and stress are their means, and any pair of numbers is in the order of the terminations.", "The slab is bare and stoichiometric. A learned potential (PET-OMat) chose its cut and starting positions, from which r²SCAN relaxed it, with its middle held. A reconstruction may have been missed, and no other thickness was tried."], "structure": {"cell": {"a": 4.204, "c": 10.121}, "sites": [["Ca", "2a", 0, 0, 0], ["Zn", "4d", 0, 0.5, 0.25], ["Si", "4e", 0, 0, 0.3844]], "relaxed_in": "r²SCAN", "starting_structure": "a calculated one from the Materials Project", "slab": {"atoms": 20, "thickness_A": 15.5, "surface_cell": {"a": 4.2, "b": 5.87, "gamma": 111.0}}}, "values": {"mean_surface_energy_J_per_m2": 0.98, "work_function_eV": [2.59, 4.6], "mean_tensile_surface_stress_averaged_over_directions_N_per_m": 1.4, "outer_atoms_move_out_from_slab_middle_A": [{"Ca": -0.23}, {"Zn": -0.19}]}, "ground_state": {"method": "r²SCAN", "program": "dft", "energy_above_hull_meV_per_atom": 10, "magnetic_order": "none"}, "notes_on_the_results": {"notes": ["Another cut of this face gives 0.9 J/m²."]}, "run_times": {"this_property": ["The learned potential PET-OMat, first guess at the structure, which DFT may not use (5 atoms): 9 s on 4 vCPUs (AMD EPYC).", "The learned potential PET-OMat, screening and relaxations of candidate slabs, 3 runs (at most 112 atoms): from 35 s (1 face) to 2.4 min (12 faces) on 16 vCPUs, summing to 3.8 min.", "r²SCAN relaxation in a fixed cell, 4 runs (cell with vacuum, 5 steps): from 31 s to 59 s (both of those: 30 atoms, 45 k-points) on 16 vCPUs (AMD EPYC), summing to 2.9 min.", "r²SCAN single point, 6 runs: from 16 s (10 atoms, 1,183 k-points) to 66 s (30 atoms, 91 k-points, cell with vacuum) on 16 vCPUs (AMD EPYC), summing to 3.8 min.", "r²SCAN single point, 2 runs (5 atoms): 45 s (2,873 k-points) and 64 s (2,275 k-points) on 4 vCPUs (AMD EPYC).", "Together these used 2.9 vCPU-hours.", "These runs were for 4 cuts of its faces together."]}}